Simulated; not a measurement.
{"formula": "Sr2SnBi4", "space_group": "P-4m2", "property": "electric field gradients and quadrupole couplings", "method": {"name": "r²SCAN+rVV10", "program": "dft", "known_error": "In our tests on 74 crystals, 83 quadrupole couplings of various elements lay typically 10% from the measured ones, and within 25% four times in five, though small ones can be far off."}, "notes": ["The gradients are for atoms at rest. Vzz is the tensor's principal value of largest size. A coupling is the size of eQVzz/h, for the isotope's tabulated quadrupole moment Q (Stone, IAEA, INDC(NDS)-0833, 2021, and for Bi arXiv:2503.19488). A site's number counts its element's sites in the structure's order. The gradients are calculated with harder PAW data than usual, which can change the gradients at elements other than Bi by about a tenth.", "Spin–orbit coupling is left out, which can move the gradients at and beside Sn and Bi. In our tests it moved some heavy elements' by next to nothing, and Bi's in Bi₂Se₃ by over half."], "caution": "Some of these results are doubtful; see the notes after them.", "values": {"sites": {"Sr": {"Vzz_1e21_V_per_m2": -2.15, "asymmetry": 0.18, "isotope": "87Sr", "quadrupole_coupling_size_MHz": 15.9, "highest_NQR_line_MHz": 2.64}, "Sn": {"Vzz_1e21_V_per_m2": -1.54, "asymmetry": 0.0}, "Bi1": {"Vzz_1e21_V_per_m2": -111, "asymmetry": 0.0, "Vzz_axis": "along c", "isotope": "209Bi", "quadrupole_coupling_size_MHz": 1135, "highest_NQR_line_MHz": 189}, "Bi2": {"Vzz_1e21_V_per_m2": -79.8, "asymmetry": 0.0, "Vzz_axis": "along c", "isotope": "209Bi", "quadrupole_coupling_size_MHz": 814, "highest_NQR_line_MHz": 136}, "Bi3": {"Vzz_1e21_V_per_m2": -106, "asymmetry": 0.07, "Vzz_axis": "at right angles to c", "isotope": "209Bi", "quadrupole_coupling_size_MHz": 1079, "highest_NQR_line_MHz": 180}}}, "structure": {"cell": {"a": 4.633, "c": 11.199}, "sites": [["Sr", "2g", 0, 0.5, 0.2608], ["Sn", "1a", 0, 0, 0], ["Bi", "1c", 0.5, 0.5, 0.5], ["Bi", "1d", 0, 0, 0.5], ["Bi", "2g", 0, 0.5, 0.8326]], "relaxed_in": "r²SCAN+rVV10", "starting_structure": "a calculated one from the Alexandria database"}, "ground_state": {"method": "r²SCAN+rVV10", "program": "dft", "energy_above_hull_meV_per_atom": 80, "magnetic_order": "none"}, "notes_on_the_results": {"notes": ["By Löwdin's projections, Bi1's p orbital along the axis of Vzz holds 1.46 electrons, and the two across it 0.94 each on average; Bi2's p orbital along the axis of Vzz holds 1.38 electrons, and the two across it 0.98 each on average; Bi3's p orbital along the axis of Vzz holds 1.48 electrons, and the two across it 0.99 each on average. These counts move charge from anions to cations, so they compare only between sites with like neighbours, and to about 0.03 electron. In our tests such counts followed large changes of a gradient, but not always those of about 10%.", "At Sr and Sn, a coarser mesh of k-points may change the gradient by up to a quarter, or by 0.04 × 10²¹ V/m² where it is small.", "The remaining notes are on the crystal's structure and ground state.", "Spin–orbit coupling takes the ground state's density of states at the Fermi level from 0.29 to 0.38 per eV per atom."]}, "run_times": {"this_property": ["r²SCAN+rVV10 single point with electric field gradients, 2 runs (7 atoms, 800 eV cutoff): 75 s (768 k-points) and 1.8 min (1,620 k-points) on 16 vCPUs (Intel Xeon).", "r²SCAN+rVV10 single point (7 atoms, 384 k-points): 63 s on 4 vCPUs (Intel Xeon).", "Together these used 52 vCPU-minutes."]}}